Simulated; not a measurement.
{"formula": "Li4ZnCl6", "space_group": "Cc", "property": "electric field gradients and quadrupole couplings", "method": {"name": "r²SCAN", "program": "dft", "known_error": "In our tests on 74 crystals, 83 quadrupole couplings of various elements lay typically 10% from the measured ones, and within 25% four times in five, though small ones can be far off."}, "notes": ["The gradients are for atoms at rest. Vzz is the tensor's principal value of largest size. A coupling is the size of eQVzz/h, for the isotope's tabulated quadrupole moment Q (Stone, IAEA, INDC(NDS)-0833, 2021). A site's number counts its element's sites in the structure's order.", "The remaining notes are on the crystal's structure and ground state.", "The gap of a halide in r²SCAN is typically 25 to 35% too narrow, by our tests."], "caution": "Some of these results are doubtful; see the notes after them.", "values": {"sites": {"Li1": {"Vzz_1e21_V_per_m2": 0.072, "asymmetry": 0.34, "isotope": "7Li", "quadrupole_coupling_size_MHz": 0.07, "highest_NQR_line_MHz": 0.036}, "Li2": {"Vzz_1e21_V_per_m2": 0.09, "asymmetry": 0.69, "isotope": "7Li", "quadrupole_coupling_size_MHz": 0.087, "highest_NQR_line_MHz": 0.047}, "Li3": {"Vzz_1e21_V_per_m2": 0.084, "asymmetry": 0.75, "isotope": "7Li", "quadrupole_coupling_size_MHz": 0.081, "highest_NQR_line_MHz": 0.044}, "Li4": {"Vzz_1e21_V_per_m2": 0.061, "asymmetry": 0.48, "isotope": "7Li", "quadrupole_coupling_size_MHz": 0.059, "highest_NQR_line_MHz": 0.03}, "Zn": {"Vzz_1e21_V_per_m2": -2.42, "asymmetry": 0.88, "isotope": "67Zn", "quadrupole_coupling_size_MHz": 7.13, "highest_NQR_line_MHz": 1.92}, "Cl1": {"Vzz_1e21_V_per_m2": -2.29, "asymmetry": 0.68, "Vzz_axis": "at 73° to its shortest bond (to Li)", "isotope": "35Cl", "quadrupole_coupling_size_MHz": 4.53, "highest_NQR_line_MHz": 2.43}, "Cl2": {"Vzz_1e21_V_per_m2": 8.02, "asymmetry": 0.42, "Vzz_axis": "towards a neighbouring Zn", "isotope": "35Cl", "quadrupole_coupling_size_MHz": 15.8, "highest_NQR_line_MHz": 8.15}, "Cl3": {"Vzz_1e21_V_per_m2": 1.99, "asymmetry": 0.79, "Vzz_axis": "at 45° to its shortest bond (to Li)", "isotope": "35Cl", "quadrupole_coupling_size_MHz": 3.94, "highest_NQR_line_MHz": 2.16}, "Cl4": {"Vzz_1e21_V_per_m2": 6.76, "asymmetry": 0.31, "Vzz_axis": "towards a neighbouring Zn", "isotope": "35Cl", "quadrupole_coupling_size_MHz": 13.4, "highest_NQR_line_MHz": 6.78}, "Cl5": {"Vzz_1e21_V_per_m2": 7.83, "asymmetry": 0.51, "Vzz_axis": "towards a neighbouring Zn", "isotope": "35Cl", "quadrupole_coupling_size_MHz": 15.5, "highest_NQR_line_MHz": 8.06}, "Cl6": {"Vzz_1e21_V_per_m2": 9.03, "asymmetry": 0.5, "Vzz_axis": "towards a neighbouring Zn", "isotope": "35Cl", "quadrupole_coupling_size_MHz": 17.8, "highest_NQR_line_MHz": 9.28}}}, "structure": {"cell": {"a": 11.684, "b": 7.05, "c": 12.239, "beta": 107.24}, "sites": [["Li", "4a", 0, 0.0441, 0], ["Li", "4a", 0.1508, 0.3852, 0.5321], ["Li", "4a", 0.1723, 0.1569, 0.8286], ["Li", "4a", 0.3366, 0.2431, 0.1728], ["Zn", "4a", 0.4105, 0.2732, 0.7551], ["Cl", "4a", 0.0328, 0.2164, 0.6403], ["Cl", "4a", 0.0948, 0.1611, 0.3704], ["Cl", "4a", 0.1615, 0.2769, 0.0108], ["Cl", "4a", 0.3003, 0.4913, 0.3012], ["Cl", "4a", 0.3508, -0.0015, 0.8142], ["Cl", "4a", 0.3612, 0.2674, 0.5653]], "relaxed_in": "r²SCAN", "starting_structure": "a calculated one from the Alexandria database"}, "ground_state": {"method": "r²SCAN", "program": "dft", "energy_above_hull_meV_per_atom": 41, "magnetic_order": "none"}, "notes_on_the_results": {"notes": ["By Löwdin's projections, Cl2's p orbital along the axis of Vzz holds 1.83 electrons, and the two across it 1.94 each on average; Cl5's p orbital along the axis of Vzz holds 1.83 electrons, and the two across it 1.94 each on average; Cl6's p orbital along the axis of Vzz holds 1.81 electrons, and the two across it 1.94 each on average. These counts move charge from anions to cations, so they compare only between sites with like neighbours, and to about 0.03 electron. In our tests an imbalance of under 0.2 electron followed the gradient poorly.", "Where the asymmetry is near 1, Vzz's sign and axis say little."]}, "run_times": {"this_property": ["r²SCAN single point with electric field gradients (22 atoms, 96 k-points): 17 s on 16 vCPUs (Intel Xeon).", "r²SCAN single point (22 atoms, 96 k-points): 23 s on 16 vCPUs (Intel Xeon).", "Together these used 11 vCPU-minutes."]}}